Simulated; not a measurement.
{"material": "amorphous AlTaO₄ on monolayer WS₂", "family": "amorphous insulators on monolayer channels", "design": {"channel": "WS2", "host": "Ta", "guest": "Al", "share": 0.5, "nitrogen": 0}, "what": "one cell of amorphous AlTaO₄", "formula": "Al18Ta18O72", "method": "Quenched from the melt with the learned potential PET-MAD, which also gave the vibrations, and relaxed with its cell in r²SCAN (our DFT code). The gap with vibrations is from one snapshot, so its difference from the gap at rest is noisy. A gap is at Γ. It passes over one filled level for every 20 anions, and up to as many empty ones that are spread over fewer than ten atoms. The optical permittivity is from r²SCAN in VASP.", "check_against_measurements": {"summary": "This method failed its check, against 20 barriers for holes by photoemission on MoS₂ and WS₂ of one or more layers. A change of insulator was 1.31 eV off (root mean square), where 0.5 was allowed and predicting no change gives 1.28. The values were 1.0 eV off, and the worst, one each of TiO₂ and ZnO, 2.5 eV. Three changes of channel on silica were 0.95 eV off, against 0.57. Six conduction edges by internal photoemission were from 0.4 eV too low to 1.4 eV too high. These figures are from before hydrogen was tethered to the anions in the melt. The channel's gap, which the barrier for electrons subtracts, is unchecked, as are the density, the permittivity and the bonds.", "properties": {}}, "caveats": ["By our own rule, a cell is partly crystallised if its cations' strongest Bragg peak is over half a perfect crystal's. Glassy ones have 0.15 to 0.4 of it, and some lie between.", "The hybrid's gaps of these glasses can miss those of real films by about 2 eV either way. Silica's is 9.9 eV against a measured 8.9 (Afanas'ev and Stesmans, 2000)."], "quench_ps": 14.1, "partly_crystallised": false, "density_g_cm3": 5.511, "optical_permittivity_zz": 3.371, "gap_ev": {"r2scan": 3.947, "hse06": 5.092, "dielectric_dependent_pbe0": 6.317, "dielectric_dependent_pbe0_with_vibrations": 6.122}, "cations": {"Al": {"anions_around": 4.556, "median_bond_angstrom": 1.811}, "Ta": {"anions_around": 5.778, "median_bond_angstrom": 1.979}}, "largest_force_left_ev_angstrom": 0.009, "structure_from_learned_potential": {"lattice_angstrom": [[11.368, 0.0, 0.0], [0.0, 11.368, 0.0], [0.0, 0.0, 11.368]], "sites_fractional": [["Al", 0.2329, 0.3849, 0.2428], ["O", 0.0892, 0.3075, 0.7207], ["O", 0.154, 0.1205, 0.8933], ["Al", 0.7855, 0.6353, 0.7388], ["O", 0.2635, 0.9836, 0.6894], ["O", 0.9653, 0.4193, 0.4448], ["O", 0.5838, 0.1002, 0.0261], ["Ta", 0.0706, 0.2685, 0.8876], ["O", 0.7435, 0.1583, 0.6186], ["O", 0.7457, 0.0424, 0.1476], ["O", 0.9684, 0.1963, 0.5121], ["O", 0.6506, 0.8191, 0.4512], ["O", 0.0231, 0.3944, 0.9955], ["O", 0.5205, 0.2012, 0.7037], ["Ta", 0.6009, 0.1207, 0.5312], ["Al", 0.5186, 0.3609, 0.7025], ["Ta", 0.2783, 0.9532, 0.4994], ["O", 0.3093, 0.2765, 0.3291], ["Al", 0.7602, 0.848, 0.8274], ["Ta", 0.3325, 0.2414, 0.4865], ["O", 0.5502, 0.6432, 0.5484], ["Al", 0.7095, 0.0132, 0.9843], ["Ta", 0.8416, 0.1105, 0.7389], ["O", 0.6206, 0.4198, 0.6011], ["O", 0.4473, 0.0505, 0.8427], ["O", 0.8084, 0.3162, 0.024], ["O", 0.5072, 0.254, 0.4535], ["Ta", 0.0482, 0.7534, 0.8443], ["O", 0.8213, 0.7869, 0.2081], ["O", 0.4016, 0.8431, 0.5248], ["O", 0.8324, 0.9516, 0.7364], ["O", 0.5189, 0.9137, 0.1919], ["Al", 0.4785, 0.8998, 0.8751], ["Al", 0.7571, 0.5156, 0.2362], ["O", 0.9933, 0.7345, 0.0292], ["Ta", 0.9453, 0.3171, 0.1362], ["O", 0.0783, 0.7784, 0.689], ["O", 0.2178, 0.3729, 0.8809], ["O", 0.0168, 0.1811, 0.0466], ["Ta", 0.887, 0.2764, 0.4004], ["Al", 0.0827, 0.0298, 0.0254], ["O", 0.7258, 0.2473, 0.4243], ["Al", 0.3835, 0.096, 0.7083], ["Ta", 0.5789, 0.0643, 0.2008], ["Ta", 0.1153, 0.4934, 0.4773], ["Ta", 0.7938, 0.8052, 0.3777], ["O", 0.0287, 0.0794, 0.6904], ["Al", 0.0393, 0.7772, 0.5394], ["O", 0.3855, 0.3737, 0.5872], ["O", 0.8776, 0.7363, 0.8146], ["Ta", 0.0302, 0.5682, 0.036], ["Ta", 0.5483, 0.8076, 0.6045], ["Al", 0.5504, 0.1761, 0.8839], ["O", 0.0684, 0.9225, 0.8917], ["Ta", 0.7082, 0.4265, 0.9613], ["O", 0.6327, 0.4588, 0.3497], ["O", 0.9194, 0.2316, 0.8321], ["O", 0.4414, 0.2676, 0.9696], ["O", 0.683, 0.7526, 0.7188], ["O", 0.1789, 0.3256, 0.5279], ["O", 0.3209, 0.3663, 0.117], ["O", 0.4145, 0.0869, 0.5439], ["O", 0.9274, 0.1805, 0.2624], ["O", 0.1857, 0.5195, 0.6341], ["O", 0.6292, 0.8997, 0.9026], ["O", 0.8252, 0.9054, 0.9684], ["O", 0.2041, 0.115, 0.4939], ["O", 0.3953, 0.556, 0.9884], ["O", 0.6121, 0.3408, 0.8549], ["O", 0.7679, 0.5333, 0.8553], ["Ta", 0.669, 0.5433, 0.5027], ["O", 0.2089, 0.7264, 0.9028], ["O", 0.5569, 0.2516, 0.2104], ["O", 0.8414, 0.9657, 0.3584], ["O", 0.7193, 0.1159, 0.8587], ["O", 0.2775, 0.2096, 0.6861], ["O", 0.6672, 0.5016, 0.1024], ["O", 0.0372, 0.5825, 0.8704], ["O", 0.8936, 0.7894, 0.5047], ["O", 0.4017, 0.4228, 0.7917], ["O", 0.3058, 0.7607, 0.1791], ["O", 0.0732, 0.6466, 0.4701], ["O", 0.3079, 0.9572, 0.333], ["O", 0.2138, 0.9845, 0.0924], ["O", 0.4634, 0.8199, 0.7447], ["O", 0.7674, 0.619, 0.3588], ["Al", 0.6022, 0.3104, 0.3448], ["Al", 0.1005, 0.1915, 0.5974], ["O", 0.8267, 0.3708, 0.257], ["O", 0.083, 0.3552, 0.2166], ["O", 0.2176, 0.4936, 0.3521], ["O", 0.1377, 0.8804, 0.487], ["Al", 0.3589, 0.4039, 0.9527], ["O", 0.7986, 0.573, 0.6003], ["Al", 0.422, 0.2463, 0.1232], ["Al", 0.8963, 0.8395, 0.088], ["Ta", 0.3113, 0.6903, 0.0252], ["Al", 0.8802, 0.0341, 0.2306], ["O", 0.3998, 0.8366, 0.9948], ["O", 0.1805, 0.5807, 0.0944], ["O", 0.9795, 0.9657, 0.1322], ["O", 0.9034, 0.5227, 0.1353], ["Al", 0.1365, 0.0106, 0.777], ["O", 0.4056, 0.0986, 0.1672], ["O", 0.6038, 0.0647, 0.3699], ["Ta", 0.2527, 0.3847, 0.7045], ["Ta", 0.3416, 0.9264, 0.1741], ["O", 0.5985, 0.9748, 0.6048]]}, "structure_after_r2scan": {"lattice_angstrom": [[11.605, -0.149, -0.061], [-0.149, 11.677, -0.137], [-0.061, -0.137, 10.888]], "sites_fractional": [["Al", 0.2323, 0.3828, 0.2515], ["O", 0.1043, 0.2986, 0.7144], ["O", 0.1477, 0.1203, 0.8946], ["Al", 0.7781, 0.6382, 0.7408], ["O", 0.2607, 0.9803, 0.6885], ["O", 0.9722, 0.4156, 0.4684], ["O", 0.6034, 0.1164, 0.0117], ["Ta", 0.0728, 0.2695, 0.8878], ["O", 0.735, 0.1455, 0.6261], ["O", 0.7447, 0.0435, 0.1488], ["O", 0.9564, 0.1928, 0.5277], ["O", 0.6529, 0.8156, 0.4586], ["O", 0.0284, 0.3977, 0.0011], ["O", 0.5154, 0.1975, 0.7117], ["Ta", 0.5949, 0.11, 0.5414], ["Al", 0.518, 0.356, 0.7024], ["Ta", 0.278, 0.947, 0.4928], ["O", 0.3183, 0.2658, 0.312], ["Al", 0.7582, 0.8538, 0.8142], ["Ta", 0.3341, 0.2299, 0.4831], ["O", 0.5366, 0.6405, 0.5412], ["Al", 0.7203, 0.0168, 0.9801], ["Ta", 0.8621, 0.0999, 0.7231], ["O", 0.6118, 0.4262, 0.6025], ["O", 0.4355, 0.0516, 0.8515], ["O", 0.8184, 0.3204, 0.0223], ["O", 0.5065, 0.2419, 0.4603], ["Ta", 0.0423, 0.7556, 0.8415], ["O", 0.82, 0.7873, 0.2063], ["O", 0.3954, 0.8388, 0.5172], ["O", 0.8321, 0.9455, 0.7101], ["O", 0.5204, 0.9285, 0.1808], ["Al", 0.4794, 0.9064, 0.8737], ["Al", 0.7609, 0.5129, 0.2372], ["O", 0.993, 0.7377, 0.0323], ["Ta", 0.9489, 0.317, 0.1402], ["O", 0.0811, 0.7847, 0.683], ["O", 0.2209, 0.3724, 0.8849], ["O", 0.0185, 0.1854, 0.0522], ["Ta", 0.8848, 0.2834, 0.4137], ["Al", 0.0791, 0.0349, 0.0284], ["O", 0.7288, 0.2637, 0.438], ["Al", 0.3765, 0.091, 0.7099], ["Ta", 0.5808, 0.0757, 0.1931], ["Ta", 0.1234, 0.4895, 0.4827], ["Ta", 0.7932, 0.807, 0.3782], ["O", 0.0372, 0.071, 0.6829], ["Al", 0.0471, 0.7704, 0.5265], ["O", 0.3878, 0.365, 0.5832], ["O", 0.8765, 0.741, 0.805], ["Ta", 0.0237, 0.573, 0.0357], ["Ta", 0.5381, 0.8005, 0.5998], ["Al", 0.5247, 0.1854, 0.8937], ["O", 0.0636, 0.9228, 0.8927], ["Ta", 0.7141, 0.4211, 0.9582], ["O", 0.6335, 0.4527, 0.3479], ["O", 0.933, 0.2434, 0.8138], ["O", 0.4322, 0.2724, 0.9841], ["O", 0.6757, 0.7486, 0.7207], ["O", 0.1848, 0.3157, 0.5151], ["O", 0.3186, 0.3778, 0.1235], ["O", 0.4092, 0.0794, 0.5433], ["O", 0.9188, 0.1847, 0.269], ["O", 0.1949, 0.5106, 0.6413], ["O", 0.6293, 0.9217, 0.8839], ["O", 0.8151, 0.8929, 0.9671], ["O", 0.2031, 0.1085, 0.4859], ["O", 0.3839, 0.563, 0.9919], ["O", 0.6096, 0.3323, 0.8595], ["O", 0.7645, 0.5341, 0.8552], ["Ta", 0.6589, 0.5477, 0.4998], ["O", 0.2015, 0.7305, 0.9004], ["O", 0.5526, 0.2512, 0.2187], ["O", 0.8401, 0.9648, 0.3667], ["O", 0.7929, 0.1017, 0.8741], ["O", 0.2843, 0.2057, 0.6825], ["O", 0.6678, 0.4899, 0.1028], ["O", 0.0267, 0.5877, 0.8639], ["O", 0.9036, 0.7794, 0.494], ["O", 0.4068, 0.4158, 0.798], ["O", 0.3003, 0.7737, 0.1809], ["O", 0.0806, 0.6364, 0.47], ["O", 0.3203, 0.968, 0.3277], ["O", 0.209, 0.9902, 0.0941], ["O", 0.4588, 0.8149, 0.7468], ["O", 0.7541, 0.6222, 0.3561], ["Al", 0.6028, 0.3088, 0.3599], ["Al", 0.1021, 0.186, 0.588], ["O", 0.8382, 0.3775, 0.2653], ["O", 0.0827, 0.3584, 0.2328], ["O", 0.235, 0.4904, 0.3632], ["O", 0.1419, 0.8703, 0.4659], ["Al", 0.3587, 0.4085, 0.9628], ["O", 0.7898, 0.5758, 0.5966], ["Al", 0.4076, 0.2533, 0.1477], ["Al", 0.8966, 0.8409, 0.0859], ["Ta", 0.3025, 0.6937, 0.0259], ["Al", 0.8752, 0.0382, 0.2373], ["O", 0.3939, 0.8443, 0.9923], ["O", 0.1727, 0.5924, 0.0955], ["O", 0.9721, 0.9725, 0.1328], ["O", 0.8984, 0.5334, 0.1371], ["Al", 0.1365, 0.0057, 0.7776], ["O", 0.4112, 0.1006, 0.1492], ["O", 0.6133, 0.0704, 0.3701], ["Ta", 0.26, 0.3764, 0.7048], ["Ta", 0.344, 0.9339, 0.1586], ["O", 0.5834, 0.9679, 0.6099]]}, "run_times": ["r²SCAN and HSE06 on the channel in our DFT code, 2 runs (3 to 12 atoms): 22 to 28 s each on 16 vCPUs (AMD EPYC, Intel Xeon).", "melt, quench and vibrations of the glass with PET-MAD, 6 runs (108 atoms): 1,697 to 1,790 s each on 4 vCPUs (AMD EPYC).", "r²SCAN relaxation of the glass in our DFT code, 6 runs (108 atoms): 125 to 575 s each on 16 vCPUs (AMD EPYC).", "levels of the glass in our DFT code, once with HSE06 and twice with dielectric-dependent PBE0, 6 runs (108 atoms): 189 to 618 s each on 16 vCPUs (AMD EPYC, Intel Xeon).", "melt and quench of the film with PET-MAD, 16 runs (132 atoms): 754 to 1,590 s each on 4 vCPUs (Intel Xeon).", "relaxation of the sheet on the film with PET-MAD and D3, 16 runs (168 atoms): 321 to 772 s each on 4 vCPUs (AMD EPYC).", "r²SCAN+rVV10 relaxation of the stack in our DFT code, 16 runs (168 atoms): 78 to 304 s each on 16 vCPUs (AMD EPYC, Intel Xeon)."]}